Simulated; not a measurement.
{"formula": "Ca2BiNbO6", "space_group": "Cmc2_1", "property": "spin–orbit splittings at the band edges", "method": {"name": "r²SCAN with spin–orbit coupling", "program": "dft", "known_error": "In our tests on 11 semiconductors with no atom heavier than tellurium, r²SCAN's split-off energies were typically 5% under the measured ones (in Carrier and Wei, arXiv:cond-mat/0403409), while its gaps are usually too narrow, and its spin splittings have had only one test against measurement (Sakano et al., arXiv:1205.3005)."}, "notes": ["The bands, and so the gap, were made self-consistent with spin–orbit coupling, with no atom moved.", "Coordinates of k are in the reciprocal axes of the conventional cell.", "The remaining notes are on the crystal's structure and ground state.", "With spin–orbit coupling a gap in r²SCAN is usually too narrow, so it needn't be nearer the real one than the gap without."], "structure": {"cell": {"a": 8.998, "b": 12.129, "c": 5.645}, "sites": [["Ca", "8b", 0.197, 0.1044, 0], ["Bi", "4a", 0, 0.4127, 0.0168], ["Nb", "4a", 0, 0.186, 0.4606], ["O", "4a", 0, 0.0499, 0.3107], ["O", "4a", 0, 0.1849, 0.7907], ["O", "8b", 0.1518, 0.4943, 0.7553], ["O", "8b", 0.1643, 0.2528, 0.3299]], "relaxed_in": "r²SCAN", "starting_structure": "a calculated one from the Open Quantum Materials Database"}, "values": {"r²SCAN_gap_without_the_coupling_eV": 3.64, "r²SCAN_gap_with_the_coupling_eV": 3.24, "valence_top_at": "near k = (0, 0.83, 0)", "conduction_bottom_at": "near k = (0.67, 0, 0)", "valence_spin_splitting_meV": 0, "conduction_spin_splitting_meV": 69}, "ground_state": {"method": "r²SCAN", "program": "dft", "energy_above_hull_meV_per_atom": 40, "magnetic_order": "none"}, "notes_on_the_results": {"notes": ["Without the coupling, neither edge is a threefold level that lies clear of the other bands, so no split-off energy is given.", "Spins at the valence edge: the band's two branches lie within 1 meV of each other. The edge lies 0.086 Å⁻¹ from the zone-boundary point k = (0, 1, 0), where time reversal makes them meet, and 1.8 meV higher than the band there. That is more than the splitting, so the edge has been moved by something else, and no linear coefficient describes it.", "Spins at the conduction edge: the band's two branches lie 69 meV apart, with their spins along [0 1 0]. The edge is a valley away from the k-points at which time reversal makes them meet, so it has no linear coefficient. Of such points the band comes nearest to the edge at the zone-boundary point k = (0.5, 0.5, 0), 64 meV higher, near which its branches part by 2αk, with α of 0.22 eV Å roughly along [0 1 0] and next to nothing across it.", "The remaining notes are on the crystal's structure and ground state.", "Without spin–orbit coupling, a wide gap in r²SCAN of an oxide of Bi is typically within about 10% of the measured edge of absorption."]}, "run_times": {"this_property": ["r²SCAN+SOC single point with band energies (20 atoms, 36 k-points, with a search for the band edges over many further k-points): 92 s on 16 vCPUs (AMD EPYC)."]}}